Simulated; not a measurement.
{"material": "amorphous In₅₅Hf₂₉Sn₁₆ oxide", "family": "amorphous oxide semiconductors", "design": {"base": "In", "second": "Sn", "second_percent": 16, "third": "Hf", "third_percent": 29, "fourth": null, "fourth_percent": 0}, "nominal_atomic_percent": {"Hf": 10.64, "In": 20.18, "O": 63.3, "Sn": 5.87}, "method": "One cell of this glass, which learned potentials quenched from the melt and DFT then relaxed. One cell's values scatter about the glass's. Springs kept the hot anions from pairing. So fast a quench leaves more disorder than a real glass has, and the composition may really crystallise or unmix. VASP then calculated the cells in r²SCAN+rVV10 at one k-point, without spin. A cell counts as relaxed if no force is over 0.15 eV/Å. A learned potential proposes how the ions follow a strain or a field, and directions in which it slides are pinned. That can leave one cell's modulus a fifth too high. The moduli are Voigt's averages, an upper bound. Neighbours are counted within 1.32 times the cation's usual distance to its three nearest anions, and their means are over the cations. The mean bond length averages each kind of bond's median. The formation energy is from the elements' crystals and molecules, whose runs had their own cutoff and k-meshes, with no correction. The electrons' responses are plain r²SCAN's. ε∞ is from our DFT code, by perturbation theory on a 3×3×3 mesh, with the cells as VASP had relaxed them. The ions' part of κ is VASP's, with Born charges from a finite field at one k-point. The spectrum is VASP's, of independent electrons on a 3×3×3 mesh, with the empty bands raised by HSE06's shift. Tauc's line is fitted where α is 30,000 to 200,000 per cm, and no gap is given where it ends well below the cells' lowest transitions. The index is at 633 nm, from our DFT code's ε∞, with that spectrum's dispersion.", "check_against_measurements": {"summary": "Against measurements on dense films and bulk glasses of oxides and oxynitrides, this method's mean error, and its root-mean-square error in a change, were: density 1% low and 5% (45 cases); Young's modulus 18% low and 21% (29 cases); index 1% high and 3% (34 cases); dielectric constant κ 3% low and 37% (76 cases); Tauc gap 13% low and 23% (31 cases, and 1 with no value). Over amorphous materials of all sorts, they were 1% high and 2% for 50 bond lengths, and 1% high and 13% for 53 coordination numbers. No formation energy or thermal conductivity was compared. Those cases had ε∞ from VASP's finite field at one k-point, so the index and κ with our DFT code's ε∞ haven't been compared with measurements.", "properties": {"density": {"bar": "met", "least_change_taken_as_resolved": "12%"}, "Young's modulus": {"bar": "missed, with an error in a change of 21% (23% among films), against a bar of 11% and 64% for predicting no change", "least_change_taken_as_resolved": "26%"}, "refractive index": {"bar": "missed, with an error in a change of 4.1% among films, against a bar of 3.5% and 19% for predicting no change", "least_change_taken_as_resolved": "7%"}, "dielectric constant κ": {"bar": "missed, with an error in a change of 37% (45% among films), against a bar of 15% and 90% for predicting no change", "least_change_taken_as_resolved": "57%"}, "mean bond length": {"bar": "missed, with an error in a change of 2.7% among films, against a bar of 2% and 22% for predicting no change", "least_change_taken_as_resolved": "4%"}, "mean coordination number": {"bar": "missed, with an error in a change of 13% (15% among films), against a bar of 10% and 69% for predicting no change", "least_change_taken_as_resolved": "17%"}}}, "atoms_in_the_cell": {"Hf": 10, "In": 20, "O": 62, "Sn": 6}, "density_g_per_cm3": 7.517, "youngs_modulus_gpa": 113.609, "mean_coordination": 5.833, "mean_bond_length_angstrom": 2.116, "formation_energy_ev_per_atom": -2.355, "static_dielectric_constant": 17.033, "refractive_index": 2.116, "bulk_modulus_gpa": 114.068, "shear_modulus_gpa": 42.582, "electronic_dielectric_constant": 4.3, "hse06_gap_between_levels_at_gamma_ev": 2.934, "failures": [], "structure_from_the_learned_potential": {"cubic_cell_side_angstrom": 10.868, "positions_angstrom": {"Hf": [[8.914, 7.161, 8.256], [0.62, 9.237, 8.014], [9.879, 0.697, 1.567], [7.262, 2.78, 7.54], [3.372, 10.131, 5.534], [6.079, 8.229, 0.335], [10.336, 4.171, 7.357], [0.155, 5.508, 10.385], [6.429, 10.154, 3.602], [8.066, 2.928, 4.438]], "In": [[2.281, 6.169, 7.882], [2.585, 4.817, 4.188], [6.454, 5.608, 2.566], [4.144, 0.206, 1.096], [7.174, 2.486, 1.621], [3.616, 8.143, 2.827], [1.278, 8.49, 0.565], [9.05, 8.442, 1.311], [9.506, 9.91, 4.509], [7.944, 4.828, 10.341], [7.071, 9.432, 7.104], [0.976, 7.479, 4.798], [4.499, 2.757, 9.905], [2.514, 2.779, 6.695], [1.212, 1.888, 9.681], [3.828, 9.301, 8.777], [8.588, 6.379, 4.993], [10.45, 4.481, 2.538], [9.697, 0.775, 7.366], [5.603, 6.089, 8.771]], "O": [[4.711, 7.651, 9.795], [7.393, 6.845, 9.805], [8.374, 1.312, 0.241], [10.509, 9.827, 0.79], [3.501, 4.259, 2.311], [2.534, 10.093, 7.337], [2.972, 1.837, 0.171], [2.225, 6.992, 1.779], [2.22, 9.078, 4.305], [3.012, 2.151, 8.513], [6.698, 1.259, 3.316], [7.655, 0.337, 8.003], [4.344, 4.785, 10.102], [5.568, 9.562, 1.855], [4.997, 0.319, 4.884], [9.25, 9.033, 7.589], [0.062, 10.405, 6.061], [6.957, 7.288, 7.097], [5.692, 1.523, 0.512], [9.865, 7.885, 4.192], [7.548, 9.506, 5.13], [3.5, 6.639, 4.556], [6.813, 4.434, 8.503], [0.537, 1.778, 0.888], [6.269, 3.651, 3.434], [8.389, 10.102, 2.623], [0.029, 0.188, 3.293], [2.076, 6.223, 9.943], [1.038, 2.97, 3.536], [1.37, 4.433, 0.944], [9.197, 1.297, 5.206], [9.125, 2.615, 8.242], [4.953, 8.778, 4.347], [7.39, 7.318, 1.673], [8.633, 4.867, 3.559], [8.638, 3.886, 6.107], [9.475, 5.261, 8.979], [0.367, 2.405, 6.534], [6.614, 4.318, 0.88], [4.267, 6.154, 7.2], [0.201, 0.27, 8.84], [7.621, 9.429, 10.606], [5.146, 10.2, 10.086], [2.44, 1.082, 5.313], [10.7, 7.515, 9.083], [6.475, 2.446, 5.745], [0.705, 5.614, 3.956], [4.883, 6.725, 1.542], [1.413, 7.718, 6.817], [2.848, 9.578, 1.456], [4.916, 9.058, 6.894], [9.626, 4.477, 0.636], [6.548, 6.39, 4.542], [3.815, 3.505, 5.232], [9.097, 2.424, 2.675], [0.636, 3.832, 9.081], [6.014, 1.898, 8.859], [3.675, 1.555, 2.751], [9.748, 6.168, 6.675], [10.539, 7.029, 0.854], [1.929, 9.056, 9.566], [1.505, 4.712, 6.65]], "Sn": [[2.185, 2.681, 1.843], [6.925, 0.41, 10.014], [3.254, 5.623, 0.737], [4.986, 2.224, 4.211], [0.504, 1.328, 4.818], [5.143, 7.221, 5.7]]}}, "structure_relaxed_by_dft": {"cubic_cell_side_angstrom": 10.852, "positions_angstrom": {"Hf": [[8.891, 7.154, 8.238], [0.631, 9.229, 7.992], [9.876, 0.695, 1.559], [7.258, 2.74, 7.538], [3.366, 10.114, 5.524], [6.074, 8.208, 0.32], [10.318, 4.179, 7.324], [0.16, 5.506, 10.362], [6.422, 10.136, 3.593], [8.046, 2.914, 4.436]], "In": [[2.263, 6.161, 7.879], [2.547, 4.803, 4.208], [6.417, 5.588, 2.559], [4.134, 0.204, 1.097], [7.168, 2.474, 1.623], [3.598, 8.137, 2.814], [1.267, 8.467, 0.55], [9.04, 8.415, 1.354], [9.485, 9.909, 4.511], [7.937, 4.807, 10.319], [7.053, 9.424, 7.097], [0.966, 7.47, 4.774], [4.518, 2.772, 9.918], [2.509, 2.784, 6.701], [1.216, 1.912, 9.67], [3.828, 9.28, 8.764], [8.559, 6.403, 4.962], [10.407, 4.466, 2.528], [9.695, 0.777, 7.367], [5.599, 6.064, 8.749]], "O": [[4.711, 7.632, 9.766], [7.385, 6.829, 9.804], [8.372, 1.303, 0.238], [10.49, 9.8, 0.796], [3.497, 4.268, 2.318], [2.538, 10.101, 7.335], [2.985, 1.842, 0.179], [2.198, 6.982, 1.791], [2.209, 9.072, 4.294], [3.027, 2.18, 8.517], [6.714, 1.264, 3.338], [7.65, 0.357, 7.985], [4.326, 4.792, 10.078], [5.56, 9.55, 1.847], [4.996, 0.31, 4.867], [9.238, 9.037, 7.589], [0.08, 10.381, 6.053], [6.96, 7.273, 7.107], [5.694, 1.503, 0.525], [9.843, 7.889, 4.144], [7.532, 9.455, 5.122], [3.479, 6.625, 4.541], [6.798, 4.402, 8.499], [0.55, 1.78, 0.89], [6.248, 3.649, 3.431], [8.37, 10.097, 2.624], [0.032, 0.192, 3.289], [2.072, 6.239, 9.947], [1.043, 2.969, 3.539], [1.377, 4.422, 0.923], [9.17, 1.28, 5.214], [9.133, 2.619, 8.249], [4.939, 8.765, 4.331], [7.364, 7.304, 1.696], [8.599, 4.853, 3.564], [8.628, 3.856, 6.109], [9.463, 5.259, 8.95], [0.369, 2.408, 6.526], [6.597, 4.298, 0.865], [4.251, 6.147, 7.189], [0.222, 0.279, 8.829], [7.628, 9.405, 10.586], [5.164, 10.156, 10.073], [2.449, 1.084, 5.312], [10.703, 7.489, 9.048], [6.452, 2.446, 5.748], [0.669, 5.608, 3.93], [4.866, 6.727, 1.521], [1.429, 7.717, 6.789], [2.828, 9.567, 1.443], [4.904, 9.037, 6.872], [9.618, 4.44, 0.616], [6.514, 6.37, 4.544], [3.808, 3.507, 5.237], [9.1, 2.421, 2.68], [0.666, 3.857, 9.037], [5.999, 1.877, 8.858], [3.671, 1.557, 2.755], [9.725, 6.168, 6.639], [10.504, 7.0, 0.85], [1.932, 9.033, 9.541], [1.497, 4.724, 6.596]], "Sn": [[2.194, 2.688, 1.847], [6.922, 0.397, 10.006], [3.239, 5.621, 0.743], [4.973, 2.224, 4.22], [0.517, 1.326, 4.814], [5.109, 7.209, 5.683]]}}, "run_times": ["r²SCAN response to a field in our DFT code, 4 runs (98 to 101 atoms): 32 to 36 s each on one H100."]}